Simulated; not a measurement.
{"formula": "La3Al2Si4", "space_group": "C2/m", "property": "electric field gradients and quadrupole couplings", "method": {"name": "r²SCAN", "program": "dft", "known_error": "In our tests on 74 crystals, 83 quadrupole couplings of various elements lay typically 10% from the measured ones, and within 25% four times in five, though small ones can be far off."}, "notes": ["The gradients are for atoms at rest. Vzz is the tensor's principal value of largest size. A coupling is the size of eQVzz/h, for the isotope's tabulated quadrupole moment Q (Stone, IAEA, INDC(NDS)-0833, 2021). A site's number counts its element's sites in the structure's order."], "caution": "Some of these results are doubtful; see the notes after them.", "structure": {"cell": {"a": 11.624, "b": 4.193, "c": 8.813, "beta": 110.85}, "sites": [["La", "2a", 0, 0, 0], ["La", "4i", 0.386, 0, 0.3112], ["Al", "4i", 0.3184, 0, 0.677], ["Si", "4i", 0.1072, 0, 0.4026], ["Si", "4i", 0.2743, 0, 0.9461]], "relaxed_in": "r²SCAN", "starting_structure": "a calculated one from the Alexandria database"}, "values": {"sites": {"La1": {"Vzz_1e21_V_per_m2": 2.78, "asymmetry": 0.19, "isotope": "139La", "quadrupole_coupling_size_MHz": 13.9, "highest_NQR_line_MHz": 2.96}, "La2": {"Vzz_1e21_V_per_m2": -4.09, "asymmetry": 0.76, "isotope": "139La", "quadrupole_coupling_size_MHz": 20.4, "highest_NQR_line_MHz": 4.1}, "Al": {"Vzz_1e21_V_per_m2": -1.38, "asymmetry": 0.98, "isotope": "27Al", "quadrupole_coupling_size_MHz": 4.89, "highest_NQR_line_MHz": 1.3}, "Si1": {"Vzz_1e21_V_per_m2": 1.06, "asymmetry": 0.93}, "Si2": {"Vzz_1e21_V_per_m2": -3.9, "asymmetry": 0.44}}}, "ground_state": {"method": "r²SCAN", "program": "dft", "energy_above_hull_meV_per_atom": 94, "magnetic_order": "none"}, "notes_on_the_results": {"notes": ["By Löwdin's projections, Al's p orbital along the axis of Vzz holds 0.71 electrons, and the two across it 0.69 each on average. These counts move charge from anions to cations, so they compare only between sites with like neighbours, and to about 0.03 electron. In our tests an imbalance of under 0.2 electron followed the gradient poorly.", "At La1, La2, Si1 and Si2, a coarser mesh of k-points may change the gradient by up to a quarter, or by 0.04 × 10²¹ V/m² where it is small.", "Where the asymmetry is near 1, Vzz's sign and axis say little.", "The remaining notes are on the crystal's structure and ground state.", "Another structure of this formula, one from Alexandria in space group C2/m too but with its atoms arranged differently, lies 59 meV per atom below the crystal."]}, "run_times": {"this_property": ["r²SCAN single point with electric field gradients, 2 runs (9 atoms): 22 s (972 k-points) and 45 s (2,304 k-points) on 16 vCPUs (Intel Xeon).", "r²SCAN single point (9 atoms, 480 k-points): 6 s on 16 vCPUs (AMD EPYC).", "Together these used 19 vCPU-minutes."]}}